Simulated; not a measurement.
{"formula": "Cs2RbNpO5", "space_group": "Immm", "property": "orbital make-up of the electronic states", "method": {"name": "r²SCAN, with Löwdin's projections of the states", "program": "our DFT code", "known_error": "In our tests on 61 crystals, our DFT code and VASP agreed within 0.05 eV on a centre and 1 point on a share nine times in ten, but another choice of orbitals often changes a share by 10 to 60% of itself, and typically moves a centre by 0.1 eV, or by 0.3 for an early metal's d and 0.7 for a metal's p."}, "notes": ["Our DFT code projects the states on free atoms' orbitals, made orthogonal by Löwdin's method, and our own script averages over energy, so counts and shares are approximate.", "A shell's centre is the mean energy of the middle 80% of its filled states, over all its element's atoms, and its marks are the means around their 10% and 90% points. Its count includes its share of the bonds, so a formally empty shell has one too.", "What a shell has below the lowest energy that is counted, as in the 2s bands of N, O and F, is left out, so its count can be short.", "Energies are from the valence-band top, and states are counted down to −12 eV, or −17 for Cs 5p and Rb 4p. A shell may have gaps between its marks, so its centre is a mean and needn't be a level. Weight in a distant band can pull a mark far out, and the centre too.", "In reality the 5f states of Np are much changed by spin–orbit coupling and by correlation, which are left out, so their figures are only a rough guide.", "The shares of the highest filled and the lowest empty state are means over any states that are degenerate with them. Those within 0.3 eV can differ, since a flatter band nearby can outweigh that state.", "The rest of the states lies in shells that aren't named, such as most elements' outer s, or in no orbital, as between the atoms. Most metals' empty p shells aren't projected on, so their neighbours' counts and shares take in part of that weight.", "The empty d shell of Cs isn't projected on, so the other atoms' shares take in part of that weight.", "The d shell of Np is wide enough to take in part of the neighbours' states, so its weight in the filled states can be too high.", "These states are calculated without spin–orbit coupling, which would split Cs 5p and Rb 4p.", "The remaining notes are on the crystal's structure and ground state.", "Where empty 5f levels set the gap, that in r²SCAN can be far narrower than a hybrid functional's, and we haven't tested it against measurement.", "With spin–orbit coupling a gap in r²SCAN is usually too narrow, so it needn't be nearer the real one than the gap without."], "structure": {"cell": {"a": 4.362, "b": 6.491, "c": 13.701}, "sites": [["Cs", "4i", 0, 0, 0.2743], ["Rb", "2b", 0, 0.5, 0.5], ["Np", "2d", 0.5, 0, 0.5], ["O", "2c", 0.5, 0.5, 0], ["O", "8l", 0, 0.289, 0.1012]], "relaxed_in": "r²SCAN", "starting_structure": "a calculated one from the Alexandria database"}, "values": {"filled_shells": {"Cs 5p": {"electrons_per_atom": 5.9, "centre_eV": -7.62, "lower_mark_eV": -8.2, "upper_mark_eV": -6.8}, "Rb 4p": {"electrons_per_atom": 6.0, "centre_eV": -9.89, "lower_mark_eV": -10.1, "upper_mark_eV": -9.8}, "Np 6d": {"electrons_per_atom": 1.8, "centre_eV": -3.11, "lower_mark_eV": -5.2, "upper_mark_eV": -2.4}, "Np 5f": {"electrons_per_atom": 3.5, "centre_eV": -2.02, "lower_mark_eV": -2.7, "upper_mark_eV": -0.6}, "O 2p": {"electrons_per_atom": 4.7, "centre_eV": -1.98, "lower_mark_eV": -3.4, "upper_mark_eV": -0.4}}, "shares_within_0.3_eV_of_the_valence_band_top_percent": {"O 2p": 81, "Np 5f": 9, "the rest": 10}, "shares_within_0.3_eV_of_the_conduction_band_bottom_percent": {"Np 5f": 100}, "shares_of_the_highest_filled_state_percent": {"O 2p": 79, "Np 5f": 10, "the rest": 11}, "shares_of_the_lowest_empty_state_percent": {"Np 5f": 99, "the rest": 1}}, "ground_state": {"method": "r²SCAN", "program": "our DFT code", "energy_above_hull_meV_per_atom": 5, "magnetic_order": "none"}, "notes_on_the_results": {"notes": ["The highest energy at which Cs 5p holds most of the states is −7.04 eV, and the next band begins 3.25 eV above that. The highest energy at which Rb 4p holds most of the states is −9.69 eV, and the next band begins 1.25 eV above that."]}, "run_times": {"this_property": ["Our DFT code, r²SCAN single point with density of states (9 atoms, 6×6×6 k-mesh, 13×13×13 k-mesh for the density of states): 23 s on 16 vCPUs (Intel Xeon)."]}}